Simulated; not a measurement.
{"formula": "Ni2SnTe", "space_group": "P-6m2", "property": "Mössbauer parameters", "of": {"nucleus": "119Sn"}, "method": {"name": "r²SCAN", "program": "dft", "known_error": "In our tests its isomer shifts missed 27 measured ones by 0.12 mm/s on average, and its splittings were typically a quarter off, and too large for tin(II)."}, "notes": ["The parameters are for atoms at rest. Velocities are for the γ ray of 23.87 keV. The splitting has the sign of eQVzz, for the excited level's tabulated quadrupole moment Q of −132 mb (Stone, IAEA, INDC(NDS)-0833, 2021).", "The isomer shift is against CaSnO₃ or SnO₂, from the density at the nucleus by a straight line that is fitted to the measured shifts of 27 sites. How well it ranks similar crystals hasn't been tested.", "Spin–orbit coupling is left out, which can move the gradients at and beside Sn and Te. In our tests it moved some heavy elements' by next to nothing, and Bi's in Bi₂Se₃ by over half."], "values": {"sites": {"Sn": {"isomer_shift_mm_per_s": 1.94, "quadrupole_splitting_mm_per_s": -0.98, "Vzz_1e21_V_per_m2": 11.8, "asymmetry": 0, "Vzz_axis": "along c"}}}, "structure": {"cell": {"a": 3.942, "c": 5.17}, "sites": [["Ni", "2g", 0, 0, 0.2504], ["Sn", "1c", "1/3", "2/3", 0], ["Te", "1f", "2/3", "1/3", 0.5]], "relaxed_in": "r²SCAN", "starting_structure": "a calculated one, made by putting other elements into a structure from the Materials Project or the Crystallography Open Database and relaxing it with the learned potential PET-OMat"}, "ground_state": {"method": "r²SCAN", "program": "dft", "energy_above_hull_meV_per_atom": 23, "magnetic_order": "none"}, "notes_on_the_results": {"notes": ["By Löwdin's projections, Sn's valence shell holds 1.59 s and 2.73 p electrons, of which the p orbital along the axis of Vzz holds 0.85 electrons, and the two across it 0.94 each on average. These counts move charge from anions to cations, so they compare only between sites with like neighbours, and to about 0.03 electron. In our tests an imbalance of under 0.2 electron followed the gradient poorly. In a few test crystals an s electron was worth about +3.6 mm/s of shift, and a p electron −0.4."]}, "run_times": {"this_property": ["r²SCAN single point with electric field gradients (4 atoms, 17,248 k-points): 24 s on 16 vCPUs (AMD EPYC).", "r²SCAN single point with electric field gradients (4 atoms, 7,056 k-points): 24 s on 4 vCPUs (AMD EPYC).", "r²SCAN single point (4 atoms, 3,757 k-points): 28 s on 4 vCPUs (AMD EPYC).", "Together these used 9.9 vCPU-minutes."]}}